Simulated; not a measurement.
{"formula": "C6H4IN3", "space_group": "P2_1/c", "property": "orbital make-up of the electronic states", "method": {"name": "r²SCAN+rVV10, with Löwdin's projections of the states", "program": "our DFT code", "known_error": "In our tests on 61 crystals, our DFT code and VASP agreed within 0.05 eV on a centre and 1 point on a share nine times in ten, but another choice of orbitals often changes a share by 10 to 60% of itself, and typically moves a centre by 0.1 eV, or by 0.3 for an early metal's d and 0.7 for a metal's p."}, "notes": ["Our DFT code projects the states on free atoms' orbitals, made orthogonal by Löwdin's method, and our own script averages over energy, so counts and shares are approximate.", "A shell's centre is the mean energy of the middle 80% of its filled states, over all its element's atoms, and its marks are the means around their 10% and 90% points. Its count includes its share of the bonds, so a formally empty shell has one too.", "Energies are from the valence-band top, and states are counted down to −12 eV. A shell may have gaps between its marks, so its centre is a mean and needn't be a level. Weight in a distant band can pull a mark far out, and the centre too.", "The shares of the highest filled and the lowest empty state are means over any states that are degenerate with them. Those within 0.3 eV can differ, since a flatter band nearby can outweigh that state.", "The rest of the states lies in shells that aren't named, such as most elements' outer s, or in no orbital, as between the atoms.", "These states are calculated without spin–orbit coupling, which would split I 5p.", "The remaining notes are on the crystal's structure and ground state.", "In a crystal of molecules, the gap in r²SCAN+rVV10 was typically 35 to 45% narrower than by G₀W₀ in our tests."], "caution": "Some of these results are doubtful; see the notes after them.", "values": {"filled_shells": {"C 2p": {"electrons_per_atom": 2.8, "centre_eV": -5.28, "lower_mark_eV": -9.9, "upper_mark_eV": -1.2}, "H 1s": {"electrons_per_atom": 0.7, "centre_eV": -6.4, "lower_mark_eV": -10.4, "upper_mark_eV": -4.0}, "N 2p": {"electrons_per_atom": 3.1, "centre_eV": -5.08, "lower_mark_eV": -10.9, "upper_mark_eV": -1.4}, "I 5p": {"electrons_per_atom": 4.8, "centre_eV": -1.92, "lower_mark_eV": -5.0, "upper_mark_eV": -0.8}}, "shares_within_0.3_eV_of_the_valence_band_top_percent": {"C 2p": 60, "N 2p": 20, "I 5p": 19, "the rest": 1}, "shares_within_0.3_eV_of_the_conduction_band_bottom_percent": {"C 2p": 79, "N 2p": 12, "I 5p": 3, "the rest": 6}, "shares_of_the_highest_filled_state_percent": {"C 2p": 60, "N 2p": 19, "I 5p": 19, "the rest": 1}, "shares_of_the_lowest_empty_state_percent": {"C 2p": 80, "N 2p": 11, "I 5p": 2, "the rest": 7}}, "structure": {"cell": {"a": 6.475, "b": 13.359, "c": 7.592, "beta": 92.64}, "sites": [["C", "4e", 0.0337, 0.1498, 0.1197], ["C", "4e", 0.0494, 0.651, 0.9436], ["C", "4e", 0.1394, 0.1766, 0.632], ["C", "4e", 0.139, 0.0623, 0.1675], ["C", "4e", 0.1609, 0.6766, 0.4545], ["C", "4e", 0.1999, 0.7244, 0.9888], ["H", "4e", 0.0843, 0.573, 0.9683], ["H", "4e", 0.0857, 0.514, 0.6603], ["H", "4e", 0.2764, 0.6195, 0.4824], ["H", "4e", 0.3469, 0.7018, 0.05], ["N", "4e", 0.1787, 0.2239, 0.1589], ["N", "4e", 0.3303, 0.0865, 0.2273], ["N", "4e", 0.3589, 0.1838, 0.2248], ["I", "4e", 0.3663, 0.0709, 0.7032]], "relaxed_in": "r²SCAN+rVV10", "starting_structure": "a measured one from the Crystallography Open Database"}, "ground_state": {"method": "r²SCAN+rVV10", "program": "our DFT code", "energy_above_hull_meV_per_atom": 394, "magnetic_order": "none"}, "notes_on_the_results": {"notes": ["What a shell has below the lowest energy that is counted, as in the 2s bands of N, O and F, is left out, so its count can be short. That limit may run through a band here, so the marks and centres of H 1s and N 2p may depend on it."]}, "run_times": {"this_property": ["Our DFT code, r²SCAN+rVV10 single point with density of states (56 atoms, 48 k-points, 360-point k-mesh for the density of states): 2.5 min on 16 vCPUs (Intel Xeon)."]}}